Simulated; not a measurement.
{"formula": "Sr2UNpS6", "space_group": "P2_1/c", "property": "magnetic ground state among collinear orders", "method": {"name": "r²SCAN+rVV10", "program": "dft", "known_error": "On compounds of Ce, Yb and the actinides in our tests, it told rightly whether a magnet has a net moment or is an antiferromagnet in 29 of 41, and gave moments to 30 of 43 that have no magnetic order."}, "notes": ["The moments are spins alone, and a site's is that within a sphere whose radius is about 0.4 of its atom's shortest bond.", "A label such as S1 counts that element's sites, in the structure's order.", "The values with spin–orbit coupling rest on a further run, with no atom moved and the spins started along c. All the others leave it out. A small change in an actinide's spin doesn't show that the coupling matters little.", "A partly filled 5f shell has several states in r²SCAN, and a calculation can end in one that is up to 0.1 eV per atom above the lowest, with another gap and another ranking of the magnetic orders.", "The moments on uranium and neptunium are the spins alone, without the orbital moment, which opposes the spin and is usually as large or larger. The real moments on uranium and neptunium, and their order, may be quite different, or they may vanish.", "r²SCAN puts the filled 5f levels of uranium and neptunium too high and the empty ones too low, so the real gap may be much wider than r²SCAN's."], "caution": "Some of these results are doubtful; see the notes after them.", "values": {"magnetic_order": "ferromagnetic", "kind_of_order_is_decided_in_this_method": true, "net_moment_μB_per_formula_unit": 5.0, "magnetisation_T": 0.22, "site_moments_μB": {"U": 1.84, "Np": 2.97, "S1": -0.05, "S2": -0.05, "S3": -0.05}, "with_spin_orbit": {"sizes_of_spin_moments_μB": {"U": 1.7, "Np": 2.82}, "net_spin_moment_μB_per_formula_unit": 4.75}, "without_it_on_the_same_k_points": {"sizes_of_spin_moments_μB": {"U": 1.84, "Np": 2.97}, "net_spin_moment_μB_per_formula_unit": 5.0}}, "structure": {"cell": {"a": 6.912, "b": 7.464, "c": 12.26, "beta": 124.25}, "sites": [["Sr", "4e", 0.2216, 0.0819, 0.7493], ["U", "2a", 0, 0, 0], ["Np", "2d", 0.5, 0, 0.5], ["S", "4e", 0.1259, 0.1927, 0.4389], ["S", "4e", 0.2516, 0.6934, 0.4381], ["S", "4e", 0.3689, 0.0404, 0.25]], "relaxed_in": "r²SCAN+rVV10", "starting_structure": "a calculated one from the Alexandria database"}, "ground_state": {"method": "r²SCAN+rVV10", "program": "dft", "energy_above_hull_meV_per_atom": 39}, "notes_on_the_results": {"notes": ["By their coarse meshes of k-points, the list's energies can be several meV off.", "The pairs that S bridges at over 140° are Np–S–U at 5.07 Å (142°) and 5.09 Å (142°).", "This is the lowest state found from 20 collinear starts. The list's distances and energies, per U or Np atom, are from rougher runs with fewer k-points, on the structure relaxed from parallel spins. With the full k-points, and relaxed only where that promised a gain, the best other state of short period (spins opposed in all of the Np–U pairs at 5.07 Å, none at 5.09 Å and none of U–U at 6.91 Å) lies 4.3 meV per U or Np atom higher. An order that turns over less often, as with two layers up and two down, or unevenly, as with one spin in four, lies closer to parallel spins, at +2.3 meV per U or Np atom with the full k-points, but isn't counted as the best other state. The list leaves out further states, from +10.3 up."]}}